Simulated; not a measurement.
{"formula": "Ca2W3O8", "space_group": "Cm", "property": "refractive index and optical absorption", "method": {"name": "r²SCAN+U by independent particles, moved to HSE06's gap, without excitons, local fields, phonons or spin–orbit coupling", "program": "dft", "known_error": "In our tests on 54 crystals with direct gaps over 1.2 eV, it missed the refractive index measured below the gap by 3% on average, while Abbe numbers were about a quarter too high, and absorption near the edge was often only half the measured."}, "notes": ["If p, d or f levels of W form a band edge, spin–orbit coupling mixes them, which can brighten a weak or forbidden transition, though not one that parity forbids, and can shrink the spread between polarisations.", "The onsets share the error of HSE06's gap. In our tests on 150 semiconductors to which it gave 1 to 4 eV, HSE06 missed the measured gap by 0.3 eV on average, and was up to about 1 eV too narrow in ionic ones.", "The remaining notes are on the crystal's structure and ground state.", "In our tests on oxides, the gap in r²SCAN with a U missed measured ones by 0.5 eV on average, and was about as often too wide as too narrow.", "A U works against bonds between atoms of Mo or W, and favours moments in their place: in our tests with r²SCAN, it removed the pairs of MoO₂'s measured structure, and took the real La₂Mo₂O₇ from 9 to 67 meV per atom above the hull. This crystal has such bonds, so its energy above the hull is probably too high."], "caution": "The crystal's structure or ground state is in some doubt; see the notes after the results.", "values": {"refractive_index_at_long_wavelengths": 2.48, "electronic_permittivity": 6.17, "refractive_index_at_589_nm": 2.77, "refractive_index_at_589_nm_by_polarisation": {"nearly perpendicular to the bc plane": 2.16, "at 3° from c": 2.99, "along b": 3.07}, "birefringence_at_long_wavelengths": 0.609, "birefringence_at_589_nm": 0.907, "abbe_number": null, "onset_of_direct_absorption_at_1_per_μm_eV": 2.31, "onset_above_band_gap_eV": 0.33, "onset_of_direct_absorption_at_10_per_μm_eV": 2.44, "direct_absorption_at_589_nm_per_μm": 0, "efficiency_of_an_ideal_solar_cell_0.5_μm_thick_by_direct_absorption_percent": 13.0}, "structure": {"cell": {"a": 11.528, "b": 5.834, "c": 5.065, "beta": 105.64}, "sites": [["Ca", "2a", 0, 0, 0], ["Ca", "2a", 0.4416, 0, 0.3269], ["W", "2a", 0.714, 0, 0.0996], ["W", "4b", 0.2142, 0.2694, 0.6687], ["O", "2a", 0.1162, 0, 0.7185], ["O", "2a", 0.3082, 0, 0.5777], ["O", "2a", 0.5797, 0, 0.7378], ["O", "2a", 0.8195, 0, 0.5308], ["O", "4b", 0.117, 0.2771, 0.2647], ["O", "4b", 0.3333, 0.2698, 0.0352]], "relaxed_in": "r²SCAN+U (U = 3 eV on W)", "starting_structure": "a calculated one from the Open Quantum Materials Database"}, "ground_state": {"method": "r²SCAN+U", "program": "dft", "energy_above_hull_meV_per_atom": 170, "magnetic_order": "none"}, "notes_on_the_results": {"notes": ["Every transition is moved up by 0.32 eV, which makes the least direct gap 2.29 eV, as in HSE06. The band gap in HSE06 is 1.98 eV, and without phonons nothing is absorbed between the two.", "The transition across r²SCAN+U's least direct gap, at Γ, is weak: its Kane energy 2|p|²/m is 0.19 eV, as a mean over polarisations. The first transition at that point whose mean Kane energy is 1 eV or more lies 1.35 eV higher.", "Some polarisation reaches 1 per μm at 2.29 eV, and at 2.42 eV all of them do, a spread of 0.13 eV. The first polarisation lies along c and the last perpendicular to the bc plane, 89° apart.", "Up to 9 eV, the mean ε₂, smoothed, has peaks of 2.8 at 2.5 eV, 8.5 at 3.6 eV, 9.4 at 4.3 eV and 3.8 at 6.3 eV.", "The mean index doesn't rise from 656 nm to 486, where it is 2.68 and 2.41, so it has no Abbe number.", "Sunlight (AM1.5G) offers 15.1 mA/cm² above the band gap of 1.98 eV, of which a film 500 nm thick on a mirror, with no reflection at its front, absorbs 8.5 by direct transitions. With only the radiative loss of a perfect absorber with that gap, a film's efficiency would be 13.0%. With so indirect a gap a real film also absorbs with a phonon's help, as silicon does, and could be far more efficient.", "The remaining notes are on the crystal's structure and ground state.", "The lowest calculated mixture of competing phases rests on the fitted energy of W, with which that metal's compounds are usually off by 0.1 eV for each of its atoms, and seldom by over 0.3. Alloys and other metal-rich compounds of W are left out in r²SCAN+U, and one of them might lower the mixture."]}, "run_times": {"this_property": ["HSE06 single point with band energies (13 atoms, 60 k-points, bands at 7 k-points): 39 s on 16 vCPUs (Intel Xeon).", "r²SCAN+U single point with independent-particle optics, 2 runs (13 atoms, 256 k-points): 57 s (1 k-point for the optics, 44 empty bands) and 9.3 min (62 empty bands) on 4 vCPUs (AMD EPYC).", "Together these used 51 vCPU-minutes."]}}